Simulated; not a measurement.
{"material": "amorphous La₀.₉Ti₀.₁O₁.₅₅ on GaN", "family": "amorphous insulators on GaN and silicon carbide", "design": {"channel": "GaN", "host": "La", "guest": "Ti", "share": 0.1, "nitrogen": 0}, "what": "one periodic stack of partly crystallised La₀.₉Ti₀.₁O₁.₅₅ and GaN(0001), with two interfaces", "formula": "Ga120La34Ti4H18N120O68", "method": "Quenched from the melt with the learned potential PET-MAD, and partly relaxed in r²SCAN with the channel's inner planes held. The barriers use this stack's line-up, HSE06 edges for the channel, and dielectric-dependent PBE0 edges for the vibrating glass. The channel is two mirrored halves, whose backs are capped with hydrogen and face each other across a gap.", "check_against_measurements": {"summary": "Barriers for holes were compared with 18 photoemission values from three groups, mostly of simple oxides on GaN. A change of insulator within one group's values was 0.63 eV off, against 1.03 eV for predicting no change, but among the metal oxides alone it was hardly better than predicting no change. Barriers for electrons failed the same check (1.6 eV off, no better than no change), and oxynitrides, the interface's own dipole and the other properties are unchecked.", "properties": {"barrier for holes": {"bar": "missed, with an error in a change of 0.63 eV, where 0.5 was allowed and predicting no change gives 1.03", "least_change_taken_as_resolved": "0.65 eV"}}, "failed": {"barrier for electrons": "an error in a change of 1.63 eV, against a bar of 0.50 and 1.60 for predicting no change"}}, "known_limit": "Against 12 measured cases on GaN and SiC, ten of this method's conduction edges were within about 0.8 eV, as often high as low. MgO's was about 3 eV too low, and that of an oxide of Al and Ti 1.5 eV too high. So a change in the barrier for electrons between insulators was no better than predicting none.", "caveats": ["By our own rule, a cell is partly crystallised if its cations' strongest Bragg peak is over half a perfect crystal's. Glassy ones have 0.15 to 0.4 of it, and some lie between.", "The hybrid's gaps of these glasses can miss those of real films by about 2 eV either way. Silica's is 9.9 eV against a measured 8.9 (Afanas'ev and Stesmans, 2000), and MgO's barriers on GaN are 2.3 eV for holes and 0.1 for electrons, against a measured 1.2 and 2.8 (Supardan and colleagues, 2019)."], "against_photoemission": "This very pair wasn't compared. In the check's La₂O₃ on GaN, the barrier for holes is 0.97 eV below one group's measured value. This design may miss by another amount.", "quench_ps": 13.8, "partly_crystallised": true, "strongest_bragg_peak_of_the_cations": 0.531, "barriers_ev": {"electrons": 1.938, "holes": 0.024}, "r2scan_gap_at_one_k_point_ev": 1.836, "largest_force_left_ev_angstrom": 0.108, "structure_from_learned_potential": {"lattice_angstrom": [[9.567, 5.524, 0.0], [-9.567, 5.524, 0.0], [0.0, 0.0, 47.6]], "sites_fractional": [["Ga", 0.004, 0.4971, 0.5924], ["Ga", 0.1715, 0.8353, 0.5806], ["Ga", 0.0013, 0.0009, 0.5764], ["Ga", 0.1638, 0.3305, 0.5902], ["Ga", 0.3403, 0.6744, 0.5908], ["Ga", 0.321, 0.1556, 0.5891], ["Ga", 0.4994, 0.4936, 0.5917], ["Ga", 0.6738, 0.8265, 0.5923], ["Ga", 0.5024, 0.0007, 0.5895], ["Ga", 0.6718, 0.336, 0.5917], ["Ga", 0.8454, 0.6684, 0.5892], ["Ga", 0.8322, 0.1627, 0.5903], ["N", 0.1685, 0.6656, 0.5764], ["N", 0.3374, 0.0003, 0.5739], ["N", 0.1673, 0.1697, 0.5733], ["N", 0.3345, 0.5012, 0.5779], ["N", 0.51, 0.8355, 0.5769], ["N", 0.4962, 0.325, 0.578], ["N", 0.6707, 0.6599, 0.5773], ["N", 0.8309, 0.9952, 0.5752], ["N", 0.6686, 0.1686, 0.5767], ["N", 0.8391, 0.499, 0.5767], ["N", 0.0043, 0.8346, 0.5731], ["N", 0.9987, 0.3306, 0.5764], ["Ga", 0.1666, 0.6631, 0.5344], ["Ga", 0.3364, 0.0024, 0.5332], ["Ga", 0.1706, 0.1712, 0.5327], ["Ga", 0.3342, 0.5004, 0.536], ["Ga", 0.5013, 0.8335, 0.5356], ["Ga", 0.5008, 0.3332, 0.536], ["Ga", 0.6664, 0.6656, 0.5358], ["Ga", 0.8281, 0.9995, 0.5336], ["Ga", 0.667, 0.1678, 0.5355], ["Ga", 0.8339, 0.4986, 0.5356], ["Ga", 0.9987, 0.8302, 0.5317], ["Ga", 0.9997, 0.333, 0.5355], ["N", 0.0, 0.5, 0.5214], ["N", 0.1667, 0.8333, 0.5214], ["N", 0.0, 0.0, 0.5214], ["N", 0.1667, 0.3333, 0.5214], ["N", 0.3333, 0.6667, 0.5214], ["N", 0.3333, 0.1667, 0.5214], ["N", 0.5, 0.5, 0.5214], ["N", 0.6667, 0.8333, 0.5214], ["N", 0.5, 0.0, 0.5214], ["N", 0.6667, 0.3333, 0.5214], ["N", 0.8333, 0.6667, 0.5214], ["N", 0.8333, 0.1667, 0.5214], ["Ga", 0.0, 0.5, 0.4803], ["Ga", 0.1667, 0.8333, 0.4803], ["Ga", 0.0, 0.0, 0.4803], ["Ga", 0.1667, 0.3333, 0.4803], ["Ga", 0.3333, 0.6667, 0.4803], ["Ga", 0.3333, 0.1667, 0.4803], ["Ga", 0.5, 0.5, 0.4803], ["Ga", 0.6667, 0.8333, 0.4803], ["Ga", 0.5, 0.0, 0.4803], ["Ga", 0.6667, 0.3333, 0.4803], ["Ga", 0.8333, 0.6667, 0.4803], ["Ga", 0.8333, 0.1667, 0.4803], ["N", 0.1667, 0.6667, 0.4669], ["N", 0.3333, 1.0, 0.4669], ["N", 0.1667, 0.1667, 0.4669], ["N", 0.3333, 0.5, 0.4669], ["N", 0.5, 0.8333, 0.4669], ["N", 0.5, 0.3333, 0.4669], ["N", 0.6667, 0.6667, 0.4669], ["N", 0.8333, 1.0, 0.4669], ["N", 0.6667, 0.1667, 0.4669], ["N", 0.8333, 0.5, 0.4669], ["N", 0.0, 0.8333, 0.4669], ["N", 1.0, 0.3333, 0.4669], ["Ga", 0.1667, 0.6667, 0.4258], ["Ga", 0.3333, 1.0, 0.4258], ["Ga", 0.1667, 0.1667, 0.4258], ["Ga", 0.3333, 0.5, 0.4258], ["Ga", 0.5, 0.8333, 0.4258], ["Ga", 0.5, 0.3333, 0.4258], ["Ga", 0.6667, 0.6667, 0.4258], ["Ga", 0.8333, 1.0, 0.4258], ["Ga", 0.6667, 0.1667, 0.4258], ["Ga", 0.8333, 0.5, 0.4258], ["Ga", 0.0, 0.8333, 0.4258], ["Ga", 1.0, 0.3333, 0.4258], ["N", 0.0, 0.5, 0.4123], ["N", 0.1667, 0.8333, 0.4123], ["N", 0.0, 0.0, 0.4123], ["N", 0.1667, 0.3333, 0.4123], ["N", 0.3333, 0.6667, 0.4123], ["N", 0.3333, 0.1667, 0.4123], ["N", 0.5, 0.5, 0.4123], ["N", 0.6667, 0.8333, 0.4123], ["N", 0.5, 0.0, 0.4123], ["N", 0.6667, 0.3333, 0.4123], ["N", 0.8333, 0.6667, 0.4123], ["N", 0.8333, 0.1667, 0.4123], ["Ga", 0.0, 0.5, 0.3712], ["Ga", 0.1667, 0.8333, 0.3712], ["Ga", 0.0, 0.0, 0.3712], ["Ga", 0.1667, 0.3333, 0.3712], ["Ga", 0.3333, 0.6667, 0.3712], ["Ga", 0.3333, 0.1667, 0.3712], ["Ga", 0.5, 0.5, 0.3712], ["Ga", 0.6667, 0.8333, 0.3712], ["Ga", 0.5, 0.0, 0.3712], ["Ga", 0.6667, 0.3333, 0.3712], ["Ga", 0.8333, 0.6667, 0.3712], ["Ga", 0.8333, 0.1667, 0.3712], ["N", 0.1667, 0.6667, 0.3577], ["N", 0.3333, 1.0, 0.3577], ["N", 0.1667, 0.1667, 0.3577], ["N", 0.3333, 0.5, 0.3577], ["N", 0.5, 0.8333, 0.3577], ["N", 0.5, 0.3333, 0.3577], ["N", 0.6667, 0.6667, 0.3577], ["N", 0.8333, 1.0, 0.3577], ["N", 0.6667, 0.1667, 0.3577], ["N", 0.8333, 0.5, 0.3577], ["N", 0.0, 0.8333, 0.3577], ["N", 1.0, 0.3333, 0.3577], ["H", 0.3333, 1.0, 0.3363], ["H", 0.1667, 0.1667, 0.3363], ["H", 0.3333, 0.5, 0.3363], ["H", 0.5, 0.8333, 0.3363], ["H", 0.6667, 0.6667, 0.3363], ["H", 0.6667, 0.1667, 0.3363], ["H", 0.8333, 0.5, 0.3363], ["H", 0.0, 0.8333, 0.3363], ["H", 1.0, 0.3333, 0.3363], ["Ga", 0.0031, 0.501, 0.0], ["Ga", 0.169, 0.8342, 1.0], ["Ga", 0.9939, 0.9902, 0.9993], ["Ga", 0.1692, 0.3345, 0.0092], ["Ga", 0.334, 0.6652, 0.9996], ["Ga", 0.3246, 0.1588, 0.9989], ["Ga", 0.5028, 0.4913, 0.9983], ["Ga", 0.6636, 0.8274, 0.9968], ["Ga", 0.4973, 0.0046, 0.9994], ["Ga", 0.6672, 0.3279, 0.0033], ["Ga", 0.8322, 0.6662, 0.0032], ["Ga", 0.8283, 0.1598, 0.9996], ["N", 0.1674, 0.6658, 0.0132], ["N", 0.3309, 0.9999, 0.0143], ["N", 0.1603, 0.1618, 0.0135], ["N", 0.3391, 0.4995, 0.0138], ["N", 0.5001, 0.8348, 0.0117], ["N", 0.4951, 0.3235, 0.0132], ["N", 0.6619, 0.6623, 0.0132], ["N", 0.8296, 0.9928, 0.0128], ["N", 0.6679, 0.1632, 0.0148], ["N", 0.8359, 0.4988, 0.0143], ["N", 0.0014, 0.8313, 0.0141], ["N", 0.9989, 0.3321, 0.0129], ["Ga", 0.1671, 0.6672, 0.0544], ["Ga", 0.3336, 0.0001, 0.0547], ["Ga", 0.166, 0.1633, 0.0555], ["Ga", 0.337, 0.5029, 0.0555], ["Ga", 0.5012, 0.8345, 0.0535], ["Ga", 0.4987, 0.332, 0.0545], ["Ga", 0.6654, 0.6668, 0.0544], ["Ga", 0.8323, 0.9982, 0.0539], ["Ga", 0.6664, 0.1653, 0.0552], ["Ga", 0.834, 0.5001, 0.0553], ["Ga", 0.001, 0.8336, 0.055], ["Ga", 0.9971, 0.333, 0.0554], ["N", 0.0, 0.5, 0.068], ["N", 0.1667, 0.8333, 0.068], ["N", 0.0, 0.0, 0.068], ["N", 0.1667, 0.3333, 0.068], ["N", 0.3333, 0.6667, 0.068], ["N", 0.3333, 0.1667, 0.068], ["N", 0.5, 0.5, 0.068], ["N", 0.6667, 0.8333, 0.068], ["N", 0.5, 0.0, 0.068], ["N", 0.6667, 0.3333, 0.068], ["N", 0.8333, 0.6667, 0.068], ["N", 0.8333, 0.1667, 0.068], ["Ga", 0.0, 0.5, 0.1091], ["Ga", 0.1667, 0.8333, 0.1091], ["Ga", 0.0, 0.0, 0.1091], ["Ga", 0.1667, 0.3333, 0.1091], ["Ga", 0.3333, 0.6667, 0.1091], ["Ga", 0.3333, 0.1667, 0.1091], ["Ga", 0.5, 0.5, 0.1091], ["Ga", 0.6667, 0.8333, 0.1091], ["Ga", 0.5, 0.0, 0.1091], ["Ga", 0.6667, 0.3333, 0.1091], ["Ga", 0.8333, 0.6667, 0.1091], ["Ga", 0.8333, 0.1667, 0.1091], ["N", 0.1667, 0.6667, 0.1226], ["N", 0.3333, 1.0, 0.1226], ["N", 0.1667, 0.1667, 0.1226], ["N", 0.3333, 0.5, 0.1226], ["N", 0.5, 0.8333, 0.1226], ["N", 0.5, 0.3333, 0.1226], ["N", 0.6667, 0.6667, 0.1226], ["N", 0.8333, 1.0, 0.1226], ["N", 0.6667, 0.1667, 0.1226], ["N", 0.8333, 0.5, 0.1226], ["N", 0.0, 0.8333, 0.1226], ["N", 1.0, 0.3333, 0.1226], ["Ga", 0.1667, 0.6667, 0.1637], ["Ga", 0.3333, 1.0, 0.1637], ["Ga", 0.1667, 0.1667, 0.1637], ["Ga", 0.3333, 0.5, 0.1637], ["Ga", 0.5, 0.8333, 0.1637], ["Ga", 0.5, 0.3333, 0.1637], ["Ga", 0.6667, 0.6667, 0.1637], ["Ga", 0.8333, 1.0, 0.1637], ["Ga", 0.6667, 0.1667, 0.1637], ["Ga", 0.8333, 0.5, 0.1637], ["Ga", 0.0, 0.8333, 0.1637], ["Ga", 1.0, 0.3333, 0.1637], ["N", 0.0, 0.5, 0.1771], ["N", 0.1667, 0.8333, 0.1771], ["N", 0.0, 0.0, 0.1771], ["N", 0.1667, 0.3333, 0.1771], ["N", 0.3333, 0.6667, 0.1771], ["N", 0.3333, 0.1667, 0.1771], ["N", 0.5, 0.5, 0.1771], ["N", 0.6667, 0.8333, 0.1771], ["N", 0.5, 0.0, 0.1771], ["N", 0.6667, 0.3333, 0.1771], ["N", 0.8333, 0.6667, 0.1771], ["N", 0.8333, 0.1667, 0.1771], ["Ga", 0.0, 0.5, 0.2183], ["Ga", 0.1667, 0.8333, 0.2183], ["Ga", 0.0, 0.0, 0.2183], ["Ga", 0.1667, 0.3333, 0.2183], ["Ga", 0.3333, 0.6667, 0.2183], ["Ga", 0.3333, 0.1667, 0.2183], ["Ga", 0.5, 0.5, 0.2183], ["Ga", 0.6667, 0.8333, 0.2183], ["Ga", 0.5, 0.0, 0.2183], ["Ga", 0.6667, 0.3333, 0.2183], ["Ga", 0.8333, 0.6667, 0.2183], ["Ga", 0.8333, 0.1667, 0.2183], ["N", 0.1667, 0.6667, 0.2317], ["N", 0.3333, 1.0, 0.2317], ["N", 0.1667, 0.1667, 0.2317], ["N", 0.3333, 0.5, 0.2317], ["N", 0.5, 0.8333, 0.2317], ["N", 0.5, 0.3333, 0.2317], ["N", 0.6667, 0.6667, 0.2317], ["N", 0.8333, 1.0, 0.2317], ["N", 0.6667, 0.1667, 0.2317], ["N", 0.8333, 0.5, 0.2317], ["N", 0.0, 0.8333, 0.2317], ["N", 1.0, 0.3333, 0.2317], ["H", 0.3333, 1.0, 0.2531], ["H", 0.1667, 0.1667, 0.2531], ["H", 0.3333, 0.5, 0.2531], ["H", 0.5, 0.8333, 0.2531], ["H", 0.6667, 0.6667, 0.2531], ["H", 0.6667, 0.1667, 0.2531], ["H", 0.8333, 0.5, 0.2531], ["H", 0.0, 0.8333, 0.2531], ["H", 1.0, 0.3333, 0.2531], ["La", 0.7604, 0.1742, 0.8247], ["Ti", 0.0608, 0.2742, 0.7085], ["O", 0.2127, 0.3912, 0.9159], ["O", 0.3499, 0.699, 0.6291], ["O", 0.3381, 0.526, 0.8555], ["La", 0.1306, 0.5203, 0.8354], ["O", 0.7921, 0.1138, 0.7795], ["O", 0.7927, 0.4975, 0.9139], ["O", 0.7224, 0.3336, 0.8555], ["La", 0.855, 0.3059, 0.6587], ["O", 0.8528, 0.1071, 0.9067], ["O", 0.9733, 0.2629, 0.8546], ["O", 0.9281, 0.3202, 0.7169], ["Ti", 0.6567, 0.9409, 0.7648], ["La", 0.7171, 0.5901, 0.6543], ["O", 0.2096, 0.4427, 0.698], ["O", 0.0805, 0.5789, 0.7528], ["O", 0.6539, 0.791, 0.7799], ["O", 0.1212, 0.2126, 0.7382], ["O", 0.3338, 0.1108, 0.7482], ["O", 0.9975, 0.9764, 0.9604], ["O", 0.6451, 0.5272, 0.7015], ["O", 0.6865, 0.3564, 0.6309], ["La", 0.424, 0.3475, 0.7297], ["O", 0.6025, 0.5157, 0.8249], ["O", 0.0738, 0.0541, 0.908], ["O", 0.6208, 0.1714, 0.9045], ["O", 0.4503, 0.7055, 0.6846], ["La", 0.2563, 0.3119, 0.8733], ["La", 0.445, 0.5816, 0.9299], ["La", 0.1429, 0.9502, 0.7191], ["La", 0.0414, 0.1965, 0.9403], ["O", 0.25, 0.1369, 0.841], ["La", 0.9069, 0.0162, 0.8686], ["O", 0.1573, 0.2965, 0.6278], ["La", 0.8564, 0.3282, 0.8916], ["O", 0.5287, 0.1292, 0.8147], ["O", 0.497, 0.4807, 0.6309], ["La", 0.5125, 0.0894, 0.7239], ["O", 0.3168, 0.6354, 0.9621], ["La", 0.6898, 0.5502, 0.8684], ["O", 0.6199, 0.1291, 0.6781], ["La", 0.0051, 0.3465, 0.7685], ["O", 0.6959, 0.3466, 0.9646], ["O", 0.2491, 0.8256, 0.7007], ["La", 0.3391, 0.8979, 0.8035], ["O", 0.4739, 0.9086, 0.7602], ["La", 0.6267, 0.9955, 0.933], ["O", 0.2804, 0.1449, 0.9602], ["La", 0.4948, 0.2492, 0.9352], ["La", 0.4459, 0.5632, 0.7974], ["O", 0.8242, 0.1322, 0.6281], ["O", 0.631, 0.305, 0.7411], ["O", 0.3773, 0.1754, 0.6942], ["O", 0.3082, 0.0297, 0.9099], ["La", 0.8366, 0.8012, 0.9271], ["La", 0.4608, 0.1807, 0.6512], ["Ti", 0.1704, 0.978, 0.9354], ["La", 0.1939, 0.6871, 0.9294], ["O", 0.5007, 0.4592, 0.9605], ["O", 0.4229, 0.3463, 0.78], ["La", 0.3113, 0.5038, 0.6525], ["La", 0.0232, 0.0512, 0.6429], ["O", 0.893, 0.4114, 0.8004], ["O", 0.1074, 0.7151, 0.8242], ["O", 0.0815, 0.5894, 0.8807], ["O", 0.1392, 0.9181, 0.7824], ["O", 0.9962, 0.5071, 0.9597], ["O", 0.3612, 0.9082, 0.8548], ["La", 0.4688, 0.1462, 0.8646], ["O", 0.634, 0.6968, 0.8969], ["O", 0.66, 0.812, 0.9578], ["O", 0.8345, 0.1548, 0.9616], ["O", 0.897, 0.545, 0.6762], ["O", 0.0484, 0.7988, 0.918], ["O", 0.4722, 0.35, 0.8896], ["Ti", 0.8333, 0.5059, 0.9502], ["O", 0.4427, 0.5707, 0.7454], ["La", 0.5705, 0.8991, 0.6558], ["O", 0.7465, 0.5661, 0.7665], ["La", 0.0971, 0.7262, 0.657], ["O", 0.1934, 0.8565, 0.9618], ["O", 0.2493, 0.0879, 0.6243], ["La", 0.2163, 0.1543, 0.7902], ["O", 0.0526, 0.9045, 0.6719], ["O", 0.8322, 0.6577, 0.964], ["O", 0.9133, 0.7065, 0.6255], ["O", 0.3646, 0.7102, 0.8149], ["La", 0.9814, 0.6852, 0.7824], ["La", 0.4784, 0.7755, 0.8629], ["O", 0.42, 0.7793, 0.9097], ["La", 0.6346, 0.3678, 0.7939], ["O", 0.0315, 0.4996, 0.6305], ["La", 0.8407, 0.4981, 0.723], ["O", 0.9886, 0.165, 0.6783], ["O", 0.5058, 0.0536, 0.9625], ["O", 0.9371, 0.7509, 0.7314], ["O", 0.8929, 0.7937, 0.8673], ["O", 0.6976, 0.9689, 0.8498], ["La", 0.7005, 0.7114, 0.7354], ["O", 0.4765, 0.0018, 0.6272], ["La", 0.1145, 0.8173, 0.8688], ["La", 0.3169, 0.671, 0.7242], ["O", 0.6979, 0.9261, 0.7296], ["O", 0.7026, 0.8192, 0.6305], ["O", 0.1811, 0.3797, 0.7985]]}, "structure_after_r2scan": {"lattice_angstrom": [[9.567, 5.524, 0.0], [-9.567, 5.524, 0.0], [0.0, 0.0, 47.6]], "sites_fractional": [["Ga", 0.005, 0.5002, 0.5934], ["Ga", 0.1711, 0.8381, 0.5826], ["Ga", 0.0028, 0.0011, 0.5777], ["Ga", 0.1636, 0.3321, 0.5904], ["Ga", 0.3405, 0.6759, 0.5906], ["Ga", 0.317, 0.1529, 0.5889], ["Ga", 0.4959, 0.4937, 0.5922], ["Ga", 0.6717, 0.8283, 0.5932], ["Ga", 0.5013, 0.0023, 0.5896], ["Ga", 0.6709, 0.3379, 0.5917], ["Ga", 0.8446, 0.67, 0.5893], ["Ga", 0.8322, 0.1659, 0.591], ["N", 0.1685, 0.6683, 0.5766], ["N", 0.3368, 0.0005, 0.5736], ["N", 0.1662, 0.1713, 0.5731], ["N", 0.3335, 0.5021, 0.5774], ["N", 0.5104, 0.8381, 0.5767], ["N", 0.4938, 0.3252, 0.5781], ["N", 0.6689, 0.6612, 0.5778], ["N", 0.8322, 0.9969, 0.5761], ["N", 0.6686, 0.1704, 0.5766], ["N", 0.8393, 0.501, 0.5768], ["N", 0.0041, 0.8349, 0.5727], ["N", 0.9987, 0.3332, 0.5766], ["Ga", 0.1664, 0.664, 0.535], ["Ga", 0.3357, 0.0015, 0.5334], ["Ga", 0.17, 0.171, 0.5329], ["Ga", 0.3339, 0.5004, 0.5361], ["Ga", 0.5016, 0.8341, 0.5358], ["Ga", 0.5002, 0.3331, 0.5364], ["Ga", 0.6661, 0.6657, 0.5363], ["Ga", 0.8286, 0.9996, 0.5344], ["Ga", 0.667, 0.168, 0.5358], ["Ga", 0.8343, 0.499, 0.5359], ["Ga", 0.9992, 0.8306, 0.5321], ["Ga", 0.9997, 0.3335, 0.536], ["N", 0.0, 0.5, 0.5214], ["N", 0.1667, 0.8333, 0.5214], ["N", 0.0, 0.0, 0.5214], ["N", 0.1667, 0.3333, 0.5214], ["N", 0.3333, 0.6667, 0.5214], ["N", 0.3333, 0.1667, 0.5214], ["N", 0.5, 0.5, 0.5214], ["N", 0.6667, 0.8333, 0.5214], ["N", 0.5, 0.0, 0.5214], ["N", 0.6667, 0.3333, 0.5214], ["N", 0.8333, 0.6667, 0.5214], ["N", 0.8333, 0.1667, 0.5214], ["Ga", 0.0, 0.5, 0.4803], ["Ga", 0.1667, 0.8333, 0.4803], ["Ga", 0.0, 0.0, 0.4803], ["Ga", 0.1667, 0.3333, 0.4803], ["Ga", 0.3333, 0.6667, 0.4803], ["Ga", 0.3333, 0.1667, 0.4803], ["Ga", 0.5, 0.5, 0.4803], ["Ga", 0.6667, 0.8333, 0.4803], ["Ga", 0.5, 0.0, 0.4803], ["Ga", 0.6667, 0.3333, 0.4803], ["Ga", 0.8333, 0.6667, 0.4803], ["Ga", 0.8333, 0.1667, 0.4803], ["N", 0.1667, 0.6667, 0.4669], ["N", 0.3333, 1.0, 0.4669], ["N", 0.1667, 0.1667, 0.4669], ["N", 0.3333, 0.5, 0.4669], ["N", 0.5, 0.8333, 0.4669], ["N", 0.5, 0.3333, 0.4669], ["N", 0.6667, 0.6667, 0.4669], ["N", 0.8333, 1.0, 0.4669], ["N", 0.6667, 0.1667, 0.4669], ["N", 0.8333, 0.5, 0.4669], ["N", 0.0, 0.8333, 0.4669], ["N", 1.0, 0.3333, 0.4669], ["Ga", 0.1667, 0.6667, 0.4258], ["Ga", 0.3333, 1.0, 0.4258], ["Ga", 0.1667, 0.1667, 0.4258], ["Ga", 0.3333, 0.5, 0.4258], ["Ga", 0.5, 0.8333, 0.4258], ["Ga", 0.5, 0.3333, 0.4258], ["Ga", 0.6667, 0.6667, 0.4258], ["Ga", 0.8333, 1.0, 0.4258], ["Ga", 0.6667, 0.1667, 0.4258], ["Ga", 0.8333, 0.5, 0.4258], ["Ga", 0.0, 0.8333, 0.4258], ["Ga", 1.0, 0.3333, 0.4258], ["N", 0.0, 0.5, 0.4123], ["N", 0.1667, 0.8333, 0.4123], ["N", 0.0, 0.0, 0.4123], ["N", 0.1667, 0.3333, 0.4123], ["N", 0.3333, 0.6667, 0.4123], ["N", 0.3333, 0.1667, 0.4123], ["N", 0.5, 0.5, 0.4123], ["N", 0.6667, 0.8333, 0.4123], ["N", 0.5, 0.0, 0.4123], ["N", 0.6667, 0.3333, 0.4123], ["N", 0.8333, 0.6667, 0.4123], ["N", 0.8333, 0.1667, 0.4123], ["Ga", 0.0, 0.5, 0.3712], ["Ga", 0.1667, 0.8333, 0.3712], ["Ga", 0.0, 0.0, 0.3712], ["Ga", 0.1667, 0.3333, 0.3712], ["Ga", 0.3333, 0.6667, 0.3712], ["Ga", 0.3333, 0.1667, 0.3712], ["Ga", 0.5, 0.5, 0.3712], ["Ga", 0.6667, 0.8333, 0.3712], ["Ga", 0.5, 0.0, 0.3712], ["Ga", 0.6667, 0.3333, 0.3712], ["Ga", 0.8333, 0.6667, 0.3712], ["Ga", 0.8333, 0.1667, 0.3712], ["N", 0.1667, 0.6667, 0.3577], ["N", 0.3333, 1.0, 0.3577], ["N", 0.1667, 0.1667, 0.3577], ["N", 0.3333, 0.5, 0.3577], ["N", 0.5, 0.8333, 0.3577], ["N", 0.5, 0.3333, 0.3577], ["N", 0.6667, 0.6667, 0.3577], ["N", 0.8333, 1.0, 0.3577], ["N", 0.6667, 0.1667, 0.3577], ["N", 0.8333, 0.5, 0.3577], ["N", 0.0, 0.8333, 0.3577], ["N", 1.0, 0.3333, 0.3577], ["H", 0.3333, 1.0, 0.3363], ["H", 0.1667, 0.1667, 0.3363], ["H", 0.3333, 0.5, 0.3363], ["H", 0.5, 0.8333, 0.3363], ["H", 0.6667, 0.6667, 0.3363], ["H", 0.6667, 0.1667, 0.3363], ["H", 0.8333, 0.5, 0.3363], ["H", 0.0, 0.8333, 0.3363], ["H", 1.0, 0.3333, 0.3363], ["Ga", 0.0024, 0.5042, 0.9992], ["Ga", 0.169, 0.8366, 0.9997], ["Ga", 0.9944, 0.9935, 0.9989], ["Ga", 0.1693, 0.3369, 0.0085], ["Ga", 0.3329, 0.6681, 0.9992], ["Ga", 0.325, 0.1612, 0.999], ["Ga", 0.5012, 0.494, 0.9981], ["Ga", 0.6629, 0.8305, 0.9962], ["Ga", 0.4975, 0.0073, 0.9989], ["Ga", 0.6672, 0.3308, 0.0027], ["Ga", 0.8317, 0.6701, 0.0027], ["Ga", 0.8285, 0.162, 0.9992], ["N", 0.1663, 0.6678, 0.0133], ["N", 0.3312, 0.0021, 0.0143], ["N", 0.1606, 0.1644, 0.0137], ["N", 0.3383, 0.5023, 0.0138], ["N", 0.4996, 0.8373, 0.0118], ["N", 0.4955, 0.3265, 0.0133], ["N", 0.6612, 0.6649, 0.0131], ["N", 0.8297, 0.9951, 0.0127], ["N", 0.6687, 0.1666, 0.0147], ["N", 0.8357, 0.5022, 0.0141], ["N", 0.0014, 0.834, 0.014], ["N", 0.9992, 0.3353, 0.0127], ["Ga", 0.1668, 0.6674, 0.0541], ["Ga", 0.3337, 0.0003, 0.0545], ["Ga", 0.1659, 0.1638, 0.0551], ["Ga", 0.3369, 0.5031, 0.0551], ["Ga", 0.5011, 0.8349, 0.0531], ["Ga", 0.4988, 0.3323, 0.0542], ["Ga", 0.6653, 0.6672, 0.054], ["Ga", 0.8322, 0.9983, 0.0535], ["Ga", 0.6664, 0.1658, 0.0548], ["Ga", 0.834, 0.5006, 0.0548], ["Ga", 0.001, 0.8338, 0.0546], ["Ga", 0.9972, 0.3334, 0.0549], ["N", 0.0, 0.5, 0.068], ["N", 0.1667, 0.8333, 0.068], ["N", 0.0, 0.0, 0.068], ["N", 0.1667, 0.3333, 0.068], ["N", 0.3333, 0.6667, 0.068], ["N", 0.3333, 0.1667, 0.068], ["N", 0.5, 0.5, 0.068], ["N", 0.6667, 0.8333, 0.068], ["N", 0.5, 0.0, 0.068], ["N", 0.6667, 0.3333, 0.068], ["N", 0.8333, 0.6667, 0.068], ["N", 0.8333, 0.1667, 0.068], ["Ga", 0.0, 0.5, 0.1091], ["Ga", 0.1667, 0.8333, 0.1091], ["Ga", 0.0, 0.0, 0.1091], ["Ga", 0.1667, 0.3333, 0.1091], ["Ga", 0.3333, 0.6667, 0.1091], ["Ga", 0.3333, 0.1667, 0.1091], ["Ga", 0.5, 0.5, 0.1091], ["Ga", 0.6667, 0.8333, 0.1091], ["Ga", 0.5, 0.0, 0.1091], ["Ga", 0.6667, 0.3333, 0.1091], ["Ga", 0.8333, 0.6667, 0.1091], ["Ga", 0.8333, 0.1667, 0.1091], ["N", 0.1667, 0.6667, 0.1226], ["N", 0.3333, 1.0, 0.1226], ["N", 0.1667, 0.1667, 0.1226], ["N", 0.3333, 0.5, 0.1226], ["N", 0.5, 0.8333, 0.1226], ["N", 0.5, 0.3333, 0.1226], ["N", 0.6667, 0.6667, 0.1226], ["N", 0.8333, 1.0, 0.1226], ["N", 0.6667, 0.1667, 0.1226], ["N", 0.8333, 0.5, 0.1226], ["N", 0.0, 0.8333, 0.1226], ["N", 1.0, 0.3333, 0.1226], ["Ga", 0.1667, 0.6667, 0.1637], ["Ga", 0.3333, 1.0, 0.1637], ["Ga", 0.1667, 0.1667, 0.1637], ["Ga", 0.3333, 0.5, 0.1637], ["Ga", 0.5, 0.8333, 0.1637], ["Ga", 0.5, 0.3333, 0.1637], ["Ga", 0.6667, 0.6667, 0.1637], ["Ga", 0.8333, 1.0, 0.1637], ["Ga", 0.6667, 0.1667, 0.1637], ["Ga", 0.8333, 0.5, 0.1637], ["Ga", 0.0, 0.8333, 0.1637], ["Ga", 1.0, 0.3333, 0.1637], ["N", 0.0, 0.5, 0.1771], ["N", 0.1667, 0.8333, 0.1771], ["N", 0.0, 0.0, 0.1771], ["N", 0.1667, 0.3333, 0.1771], ["N", 0.3333, 0.6667, 0.1771], ["N", 0.3333, 0.1667, 0.1771], ["N", 0.5, 0.5, 0.1771], ["N", 0.6667, 0.8333, 0.1771], ["N", 0.5, 0.0, 0.1771], ["N", 0.6667, 0.3333, 0.1771], ["N", 0.8333, 0.6667, 0.1771], ["N", 0.8333, 0.1667, 0.1771], ["Ga", 0.0, 0.5, 0.2183], ["Ga", 0.1667, 0.8333, 0.2183], ["Ga", 0.0, 0.0, 0.2183], ["Ga", 0.1667, 0.3333, 0.2183], ["Ga", 0.3333, 0.6667, 0.2183], ["Ga", 0.3333, 0.1667, 0.2183], ["Ga", 0.5, 0.5, 0.2183], ["Ga", 0.6667, 0.8333, 0.2183], ["Ga", 0.5, 0.0, 0.2183], ["Ga", 0.6667, 0.3333, 0.2183], ["Ga", 0.8333, 0.6667, 0.2183], ["Ga", 0.8333, 0.1667, 0.2183], ["N", 0.1667, 0.6667, 0.2317], ["N", 0.3333, 1.0, 0.2317], ["N", 0.1667, 0.1667, 0.2317], ["N", 0.3333, 0.5, 0.2317], ["N", 0.5, 0.8333, 0.2317], ["N", 0.5, 0.3333, 0.2317], ["N", 0.6667, 0.6667, 0.2317], ["N", 0.8333, 1.0, 0.2317], ["N", 0.6667, 0.1667, 0.2317], ["N", 0.8333, 0.5, 0.2317], ["N", 0.0, 0.8333, 0.2317], ["N", 1.0, 0.3333, 0.2317], ["H", 0.3333, 1.0, 0.2531], ["H", 0.1667, 0.1667, 0.2531], ["H", 0.3333, 0.5, 0.2531], ["H", 0.5, 0.8333, 0.2531], ["H", 0.6667, 0.6667, 0.2531], ["H", 0.6667, 0.1667, 0.2531], ["H", 0.8333, 0.5, 0.2531], ["H", 0.0, 0.8333, 0.2531], ["H", 1.0, 0.3333, 0.2531], ["La", 0.7527, 0.1965, 0.8237], ["Ti", 0.0553, 0.2791, 0.7089], ["O", 0.2014, 0.4034, 0.9141], ["O", 0.3548, 0.7034, 0.6282], ["O", 0.3399, 0.5487, 0.8519], ["La", 0.1187, 0.543, 0.8331], ["O", 0.7627, 0.1414, 0.7761], ["O", 0.7867, 0.51, 0.9135], ["O", 0.7184, 0.3481, 0.8563], ["La", 0.8453, 0.3157, 0.6598], ["O", 0.8563, 0.1195, 0.9052], ["O", 0.965, 0.2899, 0.8529], ["O", 0.9429, 0.3554, 0.713], ["Ti", 0.635, 0.9644, 0.7626], ["La", 0.7111, 0.6044, 0.6539], ["O", 0.2297, 0.4225, 0.7004], ["O", 0.0648, 0.6038, 0.7517], ["O", 0.6481, 0.8269, 0.7792], ["O", 0.0814, 0.2043, 0.7409], ["O", 0.3234, 0.1357, 0.7466], ["O", 0.0001, 0.9833, 0.9604], ["O", 0.6363, 0.5569, 0.7003], ["O", 0.6827, 0.3631, 0.6303], ["La", 0.4125, 0.3756, 0.7279], ["O", 0.5906, 0.5288, 0.8242], ["O", 0.0642, 0.0497, 0.908], ["O", 0.6201, 0.1823, 0.9049], ["O", 0.4164, 0.7173, 0.6844], ["La", 0.2512, 0.3359, 0.8703], ["La", 0.4403, 0.5898, 0.9292], ["La", 0.125, 0.9698, 0.7208], ["La", 0.0387, 0.2021, 0.9381], ["O", 0.1576, 0.1349, 0.8401], ["La", 0.9157, 0.0378, 0.8644], ["O", 0.1577, 0.2995, 0.6279], ["La", 0.862, 0.3458, 0.8909], ["O", 0.5133, 0.1496, 0.8158], ["O", 0.4877, 0.482, 0.6312], ["La", 0.4951, 0.1093, 0.7225], ["O", 0.3107, 0.6379, 0.962], ["La", 0.68, 0.5609, 0.8674], ["O", 0.6087, 0.1425, 0.6771], ["La", 0.9858, 0.3702, 0.7664], ["O", 0.6918, 0.3581, 0.9644], ["O", 0.2379, 0.8514, 0.7015], ["La", 0.3221, 0.9201, 0.8029], ["O", 0.4475, 0.9214, 0.7588], ["La", 0.6285, 0.0048, 0.9316], ["O", 0.2814, 0.1483, 0.9609], ["La", 0.4904, 0.2575, 0.9349], ["La", 0.4373, 0.5849, 0.7969], ["O", 0.8237, 0.1408, 0.6288], ["O", 0.6248, 0.3278, 0.7395], ["O", 0.3761, 0.2049, 0.692], ["O", 0.3044, 0.0391, 0.9104], ["La", 0.8354, 0.8137, 0.9246], ["La", 0.4529, 0.1929, 0.6501], ["Ti", 0.1659, 0.9816, 0.936], ["La", 0.1907, 0.6933, 0.9279], ["O", 0.4887, 0.4614, 0.9605], ["O", 0.4009, 0.3642, 0.7797], ["La", 0.3018, 0.5083, 0.6536], ["La", 0.0058, 0.0555, 0.6433], ["O", 0.8802, 0.436, 0.7996], ["O", 0.0911, 0.7382, 0.8238], ["O", 0.078, 0.6043, 0.8803], ["O", 0.1203, 0.9397, 0.7799], ["O", 0.9923, 0.5152, 0.9594], ["O", 0.35, 0.9262, 0.8545], ["La", 0.4758, 0.161, 0.8664], ["O", 0.6247, 0.7003, 0.8973], ["O", 0.6561, 0.8193, 0.9575], ["O", 0.8342, 0.1588, 0.9614], ["O", 0.886, 0.5583, 0.6757], ["O", 0.0448, 0.8014, 0.9187], ["O", 0.4613, 0.3561, 0.8885], ["Ti", 0.8305, 0.5177, 0.9495], ["O", 0.4366, 0.5998, 0.7456], ["La", 0.5584, 0.9064, 0.657], ["O", 0.7233, 0.5877, 0.7663], ["La", 0.0914, 0.7462, 0.6591], ["O", 0.1923, 0.8592, 0.9618], ["O", 0.2341, 0.0726, 0.6229], ["La", 0.1862, 0.1759, 0.7881], ["O", 0.0329, 0.9104, 0.6725], ["O", 0.8274, 0.6673, 0.9638], ["O", 0.9119, 0.7198, 0.6251], ["O", 0.3499, 0.733, 0.8133], ["La", 0.9612, 0.7064, 0.7824], ["La", 0.4708, 0.7958, 0.8613], ["O", 0.4178, 0.7909, 0.9089], ["La", 0.6135, 0.3802, 0.7915], ["O", 0.0313, 0.5038, 0.6314], ["La", 0.8298, 0.5231, 0.7226], ["O", 0.976, 0.1644, 0.6796], ["O", 0.5088, 0.0596, 0.9624], ["O", 0.9209, 0.7707, 0.7318], ["O", 0.8809, 0.8062, 0.869], ["O", 0.6939, 0.992, 0.8491], ["La", 0.6891, 0.7384, 0.735], ["O", 0.4714, 0.0073, 0.6268], ["La", 0.1044, 0.8354, 0.8693], ["La", 0.3069, 0.6986, 0.7266], ["O", 0.6669, 0.943, 0.7268], ["O", 0.6963, 0.8254, 0.6316], ["O", 0.1618, 0.4034, 0.7959]]}, "definitions": "The barrier for holes is the channel's valence edge less the insulator's, and that for electrons is the insulator's conduction edge less the channel's. By our own rule, the glass's valence edge passes over one filled level for every 20 anions, which in oxides usually puts it 0.2 to 0.7 eV under the highest, and with nitrogen can put it further. Its conduction edge passes over up to as many empty levels that are spread over fewer than ten atoms.", "run_times": ["r²SCAN and HSE06 on the channel's crystal (4 atoms): 11 s on 16 vCPUs (Intel Xeon).", "melt, quench and vibrations of the glass with PET-MAD, 6 runs (92 atoms): 1,781 to 1,910 s each on 4 vCPUs (AMD EPYC).", "r²SCAN relaxation of the glass in the DFT code, 6 runs (92 atoms): 167 to 620 s each on 16 vCPUs (AMD EPYC).", "levels of the glass in the DFT code, once with HSE06 and twice with dielectric-dependent PBE0, 6 runs (92 atoms): 241 to 458 s each on 16 vCPUs (AMD EPYC, Intel Xeon).", "melt and quench of the insulator on the channel with PET-MAD, 10 runs (274 atoms): 964 to 1,993 s each on 16 vCPUs (AMD EPYC).", "r²SCAN relaxation of the stack in the DFT code, 10 runs (364 atoms): 532 to 1,155 s each on 16 vCPUs (AMD EPYC, Intel Xeon)."]}